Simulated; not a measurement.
{"formula": "Pt3Sn2", "space_group": "Cmcm", "property": "optical response and colour of a metal", "method": {"name": "r²SCAN", "program": "dft", "known_error": "In our tests on 21 metals, its reflectance near 633 nm missed the measured one by 4 percentage points in the median, but by 19 to 28 in copper, TiN and AuAl₂, and in an earlier test by 38 in VN."}, "notes": ["The spectrum is that of independent particles, without local fields or spin–orbit coupling. The free electrons' damping isn't calculated, but taken as 0.1 eV. The transitions between bands are smeared by 0.1 eV, and their lifetimes, which would smooth peaks and dips, are left out.", "A reflectance is a flat surface's at normal incidence, and the colour is that of its mirror reflection in daylight. They and ε are means over polarisations. The film is free-standing and has that mean ε, and the sunlight is AM1.5G. The sphere is far smaller than the wavelength, and a value for a range is a mean over photon energy.", "The lowest plasmon is taken as the first energy at which ε₁ rises through zero with an ε₂ under 2, or under 5 if that zero is sharp. The strongest peak of energy loss can lie far higher. Over 8 eV ε₁ often grazes zero, so the plasmon can be many eV wide, and another zero could have counted. Its energy hasn't been tested against measurement."], "structure": {"cell": {"a": 3.832, "b": 12.576, "c": 7.839}, "sites": [["Pt", "4c", 0, 0.4699, 0.25], ["Pt", "8f", 0, 0.3429, 0.5592], ["Sn", "4a", 0, 0, 0], ["Sn", "4c", 0, 0.2536, 0.25]], "relaxed_in": "r²SCAN", "starting_structure": "a calculated one from the Alexandria database"}, "values": {"unscreened_plasma_energy_of_free_electrons_eV": 5.31, "least_unscreened_plasma_energy_over_polarisations_eV": 4.49, "polarisation_of_plasmon_and_onset": "along a", "lowest_plasmon_eV": 13.98, "interband_onset_eV": null, "reflectance_percent": {"450 nm": 53, "550 nm": 51, "633 nm": 55, "650 nm": 56}, "permittivity_at_633_nm": {"ε1": -1.1, "ε2": 17}, "interband_ε2": {"0.5 eV": 38, "0.75 eV": 22, "1 eV": 27, "1.25 eV": 23, "1.5 eV": 20, "2 eV": 16, "3 eV": 14, "5 eV": 8.1}, "plasmonic_quality_−ε1/ε2_at_633_nm": 0.07, "colour_CIELAB": {"L*": 77, "a*": 2, "b*": -1, "C*": 2}, "sunlight_absorbed_by_an_opaque_piece_percent": 40, "daylight_through_a_10_nm_film_percent": 26, "width_of_hyperbolic_range_eV": 0.0, "absorption_of_a_small_sphere_in_water_um2_per_um3": {"400 to 700 nm": 15, "700 to 1350 nm": 5.3}, "mean_interband_ε2_from_800_to_2500_nm": 24}, "ground_state": {"method": "r²SCAN", "program": "dft", "energy_above_hull_meV_per_atom": 24, "magnetic_order": "none"}, "notes_on_the_results": {"notes": ["The free electrons' plasma energy is 5.31 eV (6.5 along a, 4.5 along b and 4.8 along c). The plasmon is given for light polarised along a, where the crystal conducts best. That polarisation's ε₁ first rises through zero at 4.10 eV, but with an ε₂ of 7.6 that is too damped to count as a plasmon. The lowest zero that is sharp, or has little loss, is the plasmon at 13.98 eV.", "For light polarised along a, the ε₂ of the transitions between bands is already over 1 at 0.3 eV, the lowest energy that is looked at, so no onset is given. A clear window, in which it stays under 1 just above the plasmon, is looked for only where the plasmon lies under 5 eV.", "At 633 nm, by axis, ε is −10 + 13i along a, 5.1 + 16i along b and 1.6 + 22i along c. Depending on the polarisation, it reflects 66% along a, 46% along b and 54% along c, a contrast of 21 points by the unrounded values.", "The absorption of a small sphere of it in water has no strong, clear peak between 0.5 and 5 eV, but rises to 58 μm² per μm³ by 5 eV. The sphere's plasmon needs ε₁ near −3.5 and a small ε₂.", "From 0.96 eV to 3.43 eV, ε₁ is negative for one polarisation and positive for another, and that is the widest of several such stretches. But to count as hyperbolic it has to be larger in size than ε₂ in both, and no such range is 0.05 eV wide. Within that stretch it comes nearest at 1.48 eV, where ε is −19 + 22i along a, −0.12 + 19i along b and 11 + 22i along c."]}, "run_times": {"this_property": ["r²SCAN single point with independent-particle optics (10 atoms, 400 k-points, 171 bands, k·p interpolation between the k-points): 4.2 min on 4 vCPUs (AMD EPYC)."]}}